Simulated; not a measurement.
{"material": "amorphous P₁₁Se₆₂S₂₇", "nominal_atomic_percent": {"P": 11.0, "S": 27.0, "Se": 62.0}, "how_its_cells_were_made": "A learned potential (a NEP) cooled 6 melts of about 100 atoms (starting temperature 1200 K) at 0.7 K/ps, under 0.3 GPa, and another, PET-MAD, annealed them. VASP, in r²SCAN+rVV10 without spin, then relaxed each glass's atoms and volume at 0 K. The melts were cooled under a load, which was chosen to bring six trial glasses near their measured densities. So fast a quench leaves more disorder than a real glass has, and the composition may really crystallise or unmix.", "cell": "Number 2 of 6. One cell's values scatter about the glass's.", "atoms_in_the_cell": {"P": 12, "S": 27, "Se": 62}, "structure": {"method": "A learned potential's quench, last relaxed in r²SCAN+rVV10 by our DFT code.", "cubic_cell_side_angstrom": 14.386, "positions_angstrom": {"P": [[1.51, 8.47, 7.0], [6.03, 5.88, 3.05], [8.05, 10.2, 2.56], [8.42, 3.92, 1.51], [7.71, 4.48, 8.15], [1.87, 4.23, 13.42], [2.97, 11.32, 8.48], [13.0, 6.96, 5.85], [13.57, 13.35, 10.69], [12.55, 1.88, 4.98], [8.88, 10.4, 5.87], [3.35, 6.4, 1.24]], "S": [[11.45, 3.63, 4.75], [2.49, 9.88, 5.7], [5.33, 9.17, 12.67], [8.91, 8.84, 11.09], [8.74, 9.0, 4.14], [5.89, 4.06, 9.14], [4.06, 10.49, 6.86], [0.08, 1.99, 4.11], [13.34, 6.37, 12.05], [13.69, 2.65, 10.21], [5.44, 6.75, 1.2], [3.1, 5.95, 13.55], [9.32, 4.21, 9.21], [7.16, 2.9, 2.87], [7.65, 11.95, 5.14], [7.18, 3.79, 14.18], [14.29, 7.13, 13.65], [1.41, 12.59, 13.66], [13.08, 2.44, 13.57], [2.22, 7.83, 1.87], [11.43, 7.46, 4.86], [4.35, 6.87, 10.28], [0.02, 11.29, 3.69], [13.96, 8.83, 6.23], [6.24, 10.06, 1.94], [0.78, 0.17, 4.84], [3.91, 14.17, 1.48]], "Se": [[6.03, 5.47, 10.85], [12.08, 13.42, 14.2], [8.24, 0.03, 12.72], [4.42, 11.01, 13.35], [0.33, 11.74, 11.82], [11.64, 13.84, 11.98], [13.03, 1.66, 7.18], [4.84, 0.54, 6.86], [7.09, 0.23, 10.69], [1.11, 4.01, 1.17], [13.11, 8.1, 10.54], [12.87, 11.51, 9.48], [7.06, 12.96, 14.12], [4.31, 2.54, 11.49], [9.8, 9.64, 1.23], [10.95, 10.87, 6.02], [3.04, 1.19, 10.02], [10.39, 3.27, 1.26], [2.29, 2.73, 8.4], [10.79, 1.5, 7.85], [1.02, 13.16, 3.1], [5.45, 6.63, 6.56], [8.21, 7.58, 12.77], [7.52, 12.62, 9.51], [2.22, 10.69, 14.31], [3.16, 4.37, 2.29], [7.69, 6.61, 7.43], [12.71, 5.78, 7.75], [12.78, 4.69, 3.32], [12.79, 7.8, 0.77], [1.69, 9.47, 9.04], [11.48, 7.21, 9.15], [5.61, 7.63, 4.47], [10.58, 9.92, 12.08], [2.08, 6.45, 7.04], [7.42, 3.29, 6.23], [8.3, 6.0, 2.47], [4.55, 13.69, 4.94], [7.88, 0.83, 2.7], [3.92, 0.97, 3.31], [1.52, 12.99, 7.95], [0.85, 4.11, 9.63], [3.29, 2.42, 13.57], [13.09, 10.17, 0.49], [9.88, 12.55, 9.37], [5.22, 8.86, 10.41], [4.27, 12.13, 9.88], [7.76, 9.77, 7.55], [11.53, 0.13, 4.02], [13.84, 12.09, 7.39], [8.73, 12.26, 3.25], [12.48, 10.96, 2.61], [10.48, 13.48, 7.33], [9.74, 5.82, 12.9], [8.51, 3.89, 12.39], [9.29, 0.69, 4.6], [0.07, 5.5, 4.81], [13.52, 0.88, 0.6], [5.59, 0.44, 0.22], [7.16, 1.09, 7.02], [0.18, 1.71, 12.0], [9.54, 11.15, 13.77]]}}, "density": {"method": "The volume that VASP's r²SCAN+rVV10 gave after the learned potential's quench.", "known_error": "It was about 4% under the measured density in 32 chalcogenide glasses and films.", "g_per_cm3": 3.42}, "thermal_conductivity": {"method": "Calculated by the harmonic theory of Allen and Feldman, in r²SCAN+rVV10 without spin, by our plane-wave PAW DFT code. That relaxed the cell's atoms again at its volume, to 0.003 eV/Å, and found its force constants by perturbation theory, at 300 eV and Γ. They were interpolated to 4×4×4 wavevectors, with the long-ranged forces of the Born charges. A mode's diffusivity sums its couplings to the others by the heat flux, and we gave that sum's delta function a Gaussian's standard deviation of 0.45 meV, which is four spacings of the lower half of the modes. The modes have Bose–Einstein statistics, and the structure is frozen at every temperature. Anharmonicity, the long free paths of sound waves, any electrons' heat and a film's interfaces are left out.", "known_error": "It usually reads low, and it failed its check on changes. For about 35 chalcogenide glasses and films at room temperature, it gave a median of about 0.75 of the measured value, and 0.6 to 1.15 for eight in ten. Most bulk selenides read about 0.7, as did Ge₂Sb₂Te₅, the best-measured film, while one laboratory's films and two Te-rich glasses mostly read high. It followed the changes among bulk Ge–Ga–Se glasses, but among like tellurides it did worse than assuming none. Other temperatures are unchecked, and many such glasses soften or crystallise below 600 K.", "at_300_k_w_per_m_k": 0.13, "along_x_y_and_z_at_300_k_w_per_m_k": [0.119, 0.144, 0.127], "by_temperature_w_per_m_k": {"100 K": 0.121, "150 K": 0.126, "200 K": 0.128, "250 K": 0.129, "300 K": 0.13, "400 K": 0.131, "500 K": 0.131, "600 K": 0.131}}, "dielectric_response": {"method": "Perturbation theory in r²SCAN+rVV10 by our DFT code, on one shifted k-point, with the ions' part from the harmonic modes at Γ. One soft mode can dominate that part in a cell.", "known_error": "These weren't checked against measurements, and defect levels in a quenched cell's gap can inflate them. In 99 chalcogenide cells the electronic constant was a median 6% above that of a method in VASP, and the static one 9%.", "electronic_dielectric_constant": 6.29, "static_dielectric_constant": 8.41, "mean_born_charges_e": {"P": 2.13, "S": -0.7, "Se": -0.11}}, "run_times": ["r²SCAN+rVV10 relaxation, perturbation theory with a field and Allen–Feldman sums in our DFT code (101 atoms): 893 s on 16 vCPUs (AMD EPYC)."]}